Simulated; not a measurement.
{"material": "I4₁/amd MoB(001) on I4/mcm Ni₂B(101)", "family": "joints between two conductors", "design": {"substrate": "Ni2B", "film": "MoB", "fit": 1}, "method": "One abrupt interface between two stoichiometric slabs in vacuum, at 0 K, with the film strained to the substrate. Indices are on the axes of each space group's standard setting. Each crystal was relaxed beforehand in r²SCAN+rVV10 in VASP. The learned potential PET-MAD ranked its faces and endings, and with D3 chose the arrangement, and but for magnetic metals and some other magnets set the film's thinning and inner displacements and each slab's far face, which DFT holds as they are. r²SCAN+rVV10 in our DFT code (PAW, 480 eV, dipole correction) relaxed up to 6 Å on each side of the interface, and the same atoms of each slab alone, for up to three pairs of endings. The values are those of the pair with the highest work of separation less the cost of its two cuts, which is the potential's less what the bare slabs gain in DFT.", "check_against_measurements": {"summary": "The works were compared with published values for 30 pairs. The 6 pairs of solid elements, whose values rest on estimated surface energies, were 0.27 J/m² off (root mean square), but the 24 of a metal on a carbide, nitride or boride, mostly measured as liquid drops and then raised by 28% (the median by which the solid metals' calculated surface energies exceed their liquids' measured surface tensions), were 1.3 J/m² too high on average, and their differences hardly beat predicting none (1.15 against 1.26 J/m²). The work functions of 41 faces, nearly all of elements, were 0.31 eV off, and 0.11 eV too low on average. Works between other compounds, and the distance, are unchecked. About a fifth of the library was added after this comparison: most of its magnets, ordered alloys and semimetals, every crystal of over 24 atoms, and those with Pr, Nd or a noble gas.", "properties": {"work of separation": {"bar": "missed, with an error in a change of 1.18 J/m², against a bar of 0.45 and 1.44 for predicting no change", "least_change_taken_as_resolved": "1.45 J/m²"}, "contact potential": {"bar": "missed, with an error in a change of 0.41 eV, against a bar of 0.30 and 0.82 for predicting no change", "least_change_taken_as_resolved": "0.45 eV"}}}, "warnings": ["Nothing tests how far the two crystals would react in time, or whether this interface could be grown. Other faces, endings or oxygen contents can give very different values."], "substrate": {"formula": "Ni2B", "space_group": "I4/mcm", "lattice_lengths_A": [4.922, 4.922, 4.195], "face": "(101)", "cells_in_the_ending": 1, "outer_planes_before_relaxing": "NiB, Ni at 0.5 Å, NiB at 1.7 Å, Ni at 2.1 Å", "on_the_relaxed_bare_face": "each element's outermost atom lies at a depth of 0.0 Å for Ni and 0.3 Å for B", "bare_work_function_eV": 4.98}, "film": {"formula": "MoB", "space_group": "I4_1/amd", "lattice_lengths_A": [3.115, 3.115, 16.951], "face": "(001)", "cells_in_the_ending": 1, "outer_planes_before_relaxing": "B, Mo at 0.7 Å, Mo at 2.5 Å", "on_the_relaxed_bare_face": "each element's outermost atom lies at a depth of 0.0 Å for B and 0.4 Å for Mo", "note": "The lattice lengths are the unstrained crystal's, and the bare levels the strained film's.", "bare_work_function_eV": 4.69}, "fit": "8 cells of MoB(001) on 5 of Ni₂B(101), with [100] along [10-1], in 79.6 Å² and 201 atoms; the film is strained by +3.8% and −1.2% in the plane and −0.8% along its normal", "values": {"work_of_separation_J_per_m2": 4.71, "shortest_distance_across_A": 1.87, "contact_potential_eV": -0.29}, "standard_errors": {}, "definitions": {"work_of_separation_J_per_m2": "The energy to part the interface into two relaxed slabs, with the film still strained.", "shortest_distance_across_A": "The shortest distance between an atom of the substrate and one of the film.", "contact_potential_eV": "The film's work function less the substrate's, on the bare faces that join."}, "search": ["the learned potential PET-MAD, with D3's dispersion, relaxed 32 placings, and has a work of separation of 4.81 J/m² for this one", "Ni₂B ends, before relaxing and in one cell of its face, in NiB, Ni at 0.5 Å, NiB at 1.7 Å, Ni at 2.1 Å", "MoB ends, before relaxing and in one cell of its face, in B, Mo at 0.7 Å, Mo at 2.5 Å"], "other_endings": [], "bonding": "shortest distance across 1.87 Å (B–Ni, the film's atom first); contacts within 1.17 times their covalent radii and 0.7 Å of both atoms' shortest: B–Ni 17.6 per nm² at 1.87–2.38 Å, B–B 2.5 per nm² at 1.89–1.90 Å, Mo–B 8.8 per nm² at 2.24–2.56 Å, Mo–Ni 8.8 per nm² at 2.51–2.83 Å", "structure": {"cell_A": [[5.146, 3.917, 0.0], [-10.026, 7.834, 0.0], [0.0, 0.0, 35.84]], "symbols": "Ni B Ni Ni B Ni Ni B Ni Ni B Ni Ni B Ni Ni B Ni Ni B Ni Ni B Ni Ni B Ni Ni B Ni Ni B Ni Ni B Ni Ni B Ni Ni B Ni Ni B Ni Ni B Ni Ni B Ni Ni B Ni Ni B Ni Ni B Ni Ni B Ni Ni B Ni Ni B Ni Ni B Ni Ni B Ni Ni B Ni Ni B Ni Ni B Ni Ni B Ni Ni B Ni Ni B Ni Ni B Ni Ni B Ni Ni B Ni Ni B Ni B Mo Mo B B Mo Mo B B Mo Mo B B Mo Mo B B Mo Mo B B Mo Mo B B Mo Mo B B Mo Mo B B Mo Mo B B Mo Mo B B Mo Mo B B Mo Mo B B Mo Mo B B Mo Mo B B Mo Mo B B Mo Mo B B Mo Mo B B Mo Mo B B Mo Mo B B Mo Mo B B Mo Mo B B Mo Mo B B Mo Mo B B Mo Mo B", "substrate_atoms": 105, "positions_from_the_learned_potential_A": [[-9.12, 7.47, 6.67], [-4.06, 9.29, 6.91], [-7.13, 5.82, 7.07], [-3.11, 7.93, 8.14], [-5.15, 8.46, 8.4], [-4.11, 10.27, 8.73], [-7.26, 5.8, 9.78], [-6.23, 7.63, 10.02], [-4.2, 8.13, 10.28], [-4.21, 10.21, 11.36], [-7.32, 6.8, 11.63], [-2.23, 8.62, 11.89], [-4.29, 8.04, 12.92], [-3.29, 9.9, 13.21], [-6.38, 6.46, 13.46], [-2.36, 8.54, 14.44], [-4.38, 9.03, 14.75], [-8.54, 6.98, 15.08], [-6.53, 6.47, 16.21], [-5.46, 8.2, 16.18], [-3.42, 8.71, 16.54], [-0.99, 7.47, 6.67], [-1.08, 5.38, 6.91], [0.99, 5.82, 7.07], [-0.13, 4.02, 8.14], [-2.17, 4.55, 8.4], [-1.13, 6.35, 8.73], [0.87, 5.8, 9.78], [-3.25, 3.71, 10.02], [-1.21, 4.21, 10.28], [-1.22, 6.3, 11.36], [0.81, 6.8, 11.63], [0.75, 4.71, 11.89], [-1.3, 4.16, 12.96], [-0.24, 5.94, 13.28], [1.76, 6.5, 13.51], [0.78, 4.67, 14.73], [-1.29, 5.16, 14.77], [-0.24, 6.94, 15.11], [1.85, 6.44, 16.5], [-2.8, 4.61, 16.95], [-0.62, 4.7, 16.65], [-5.06, 7.47, 6.67], [-5.14, 5.38, 6.91], [-3.07, 5.82, 7.07], [-4.19, 4.02, 8.14], [-1.09, 8.46, 8.4], [-5.19, 6.35, 8.73], [-3.19, 5.8, 9.78], [-2.17, 7.63, 10.02], [-5.28, 4.21, 10.28], [-5.29, 6.3, 11.36], [-3.26, 6.8, 11.63], [-3.31, 4.71, 11.89], [-0.22, 8.04, 12.95], [-4.34, 5.89, 13.25], [-2.31, 6.43, 13.49], [-3.3, 4.63, 14.75], [-5.46, 5.12, 14.77], [-4.4, 6.91, 15.03], [-2.34, 6.46, 16.24], [-1.42, 8.27, 16.15], [-4.75, 5.01, 16.65], [1.99, 3.55, 6.67], [1.9, 1.46, 6.91], [-6.05, 9.74, 7.07], [-7.17, 7.93, 8.14], [0.81, 0.63, 8.4], [1.85, 2.43, 8.73], [-6.17, 9.72, 9.78], [4.88, 3.71, 10.02], [-8.26, 8.13, 10.28], [1.76, 2.38, 11.36], [-6.24, 10.72, 11.63], [-6.29, 8.62, 11.89], [-8.36, 8.06, 12.94], [2.69, 2.09, 13.21], [-5.3, 10.42, 13.47], [-6.39, 8.55, 14.43], [1.63, 1.27, 14.72], [2.61, 3.05, 15.07], [-5.41, 10.19, 16.18], [-9.49, 7.99, 16.7], [-7.5, 8.67, 16.52], [-2.07, 3.55, 6.67], [2.98, 5.38, 6.91], [-0.09, 1.91, 7.07], [3.94, 4.02, 8.14], [1.9, 4.55, 8.4], [-2.21, 2.43, 8.73], [-0.21, 1.89, 9.78], [0.81, 3.71, 10.02], [2.85, 4.21, 10.28], [-2.31, 2.38, 11.36], [-0.27, 2.88, 11.63], [-0.33, 0.79, 11.89], [2.76, 4.17, 12.96], [-1.34, 2.06, 13.24], [0.67, 2.62, 13.49], [-0.35, 0.74, 14.55], [2.77, 5.18, 14.81], [-1.38, 3.01, 15.06], [0.62, 2.36, 16.31], [1.46, 4.34, 16.82], [3.66, 4.62, 16.59], [-1.54, 5.86, 29.17], [-1.19, 8.06, 28.86], [-1.54, 5.85, 26.96], [-1.19, 8.06, 26.35], [-0.26, 6.83, 25.28], [-5.05, 5.12, 24.58], [-0.25, 6.84, 22.82], [-5.06, 5.13, 22.12], [0.67, 5.62, 21.12], [-4.13, 3.9, 20.4], [0.63, 5.61, 18.71], [-4.05, 3.82, 18.05], [-4.11, 3.9, 29.17], [-3.76, 6.1, 28.86], [-4.11, 3.9, 26.96], [-3.76, 6.1, 26.35], [-2.83, 4.88, 25.28], [-2.47, 7.08, 24.58], [-2.84, 4.87, 22.81], [-2.47, 7.08, 22.16], [-1.9, 3.64, 21.09], [-1.54, 5.86, 20.41], [-1.89, 3.59, 18.68], [-1.59, 5.76, 18.02], [-3.4, 8.31, 29.17], [-8.2, 6.59, 28.86], [-3.4, 8.3, 26.96], [-8.2, 6.59, 26.35], [-2.12, 9.28, 25.28], [-6.91, 7.57, 24.58], [-2.11, 9.3, 22.83], [-6.9, 7.56, 22.14], [-1.19, 8.06, 21.09], [-6.0, 6.34, 20.38], [-1.28, 7.98, 18.43], [-5.89, 6.28, 18.08], [-5.98, 6.35, 29.17], [-5.62, 8.55, 28.86], [-5.98, 6.34, 26.96], [-5.62, 8.55, 26.35], [-4.69, 7.32, 25.28], [-4.34, 9.53, 24.58], [-4.7, 7.32, 22.82], [-4.35, 9.54, 22.14], [-3.78, 6.11, 21.09], [-3.39, 8.32, 20.48], [-3.71, 6.1, 18.67], [-3.43, 8.29, 18.37], [-5.27, 10.75, 29.17], [-0.03, 1.21, 28.86], [-5.27, 10.75, 26.96], [-0.03, 1.2, 26.35], [-9.13, 7.81, 25.28], [1.25, 2.18, 24.58], [-9.13, 7.81, 22.82], [1.25, 2.19, 22.15], [-8.2, 6.6, 21.06], [-7.83, 8.79, 20.47], [-8.19, 6.63, 18.46], [-7.87, 8.81, 18.34], [-7.84, 8.8, 29.17], [2.54, 3.17, 28.86], [-7.84, 8.79, 26.96], [2.54, 3.16, 26.35], [-6.56, 9.77, 25.28], [3.83, 4.14, 24.58], [-6.54, 9.78, 22.82], [3.84, 4.12, 22.12], [-5.62, 8.54, 21.08], [-5.26, 10.74, 20.37], [-5.6, 8.55, 18.43], [-5.28, 10.91, 18.02], [2.89, 5.37, 29.17], [-1.9, 3.66, 28.86], [2.9, 5.36, 26.96], [-1.9, 3.65, 26.35], [-0.97, 2.43, 25.28], [-0.61, 4.63, 24.58], [-0.97, 2.42, 22.81], [-0.61, 4.63, 22.14], [-0.03, 1.19, 21.09], [0.36, 3.43, 20.42], [-0.03, 1.28, 18.67], [0.3, 3.45, 18.01], [0.32, 3.41, 29.17], [0.68, 5.61, 28.86], [0.32, 3.41, 26.96], [0.68, 5.61, 26.35], [1.61, 4.39, 25.28], [-3.18, 2.67, 24.58], [1.62, 4.38, 22.83], [-3.19, 2.67, 22.13], [2.56, 3.15, 21.07], [2.87, 5.33, 20.41], [2.49, 3.13, 18.49], [2.76, 5.38, 18.1]], "relaxed_positions_A": [[-9.12, 7.47, 6.67], [-4.06, 9.29, 6.91], [-7.13, 5.82, 7.07], [-3.11, 7.93, 8.14], [-5.15, 8.46, 8.4], [-4.11, 10.27, 8.73], [-7.26, 5.8, 9.78], [-6.23, 7.63, 10.02], [-4.2, 8.13, 10.28], [-4.21, 10.21, 11.36], [-7.32, 6.8, 11.63], [-2.23, 8.62, 11.89], [-4.3, 8.04, 12.92], [-3.29, 9.9, 13.19], [-6.38, 6.46, 13.47], [-2.36, 8.54, 14.46], [-4.38, 9.04, 14.75], [-8.53, 6.96, 15.06], [-6.55, 6.46, 16.23], [-5.45, 8.18, 16.22], [-3.43, 8.71, 16.56], [-0.99, 7.47, 6.67], [-1.08, 5.38, 6.91], [0.99, 5.82, 7.07], [-0.13, 4.02, 8.14], [-2.17, 4.55, 8.4], [-1.13, 6.35, 8.73], [0.87, 5.8, 9.78], [-3.25, 3.71, 10.02], [-1.21, 4.21, 10.28], [-1.22, 6.3, 11.36], [0.81, 6.8, 11.63], [0.75, 4.71, 11.89], [-1.3, 4.16, 12.97], [-0.25, 5.95, 13.26], [1.76, 6.5, 13.51], [0.74, 4.67, 14.69], [-1.31, 5.17, 14.78], [-0.23, 6.95, 15.1], [1.86, 6.41, 16.5], [-2.74, 4.57, 16.85], [-0.58, 4.73, 16.66], [-5.06, 7.47, 6.67], [-5.14, 5.38, 6.91], [-3.07, 5.82, 7.07], [-4.19, 4.02, 8.14], [-1.09, 8.46, 8.4], [-5.19, 6.35, 8.73], [-3.19, 5.8, 9.78], [-2.17, 7.63, 10.02], [-5.28, 4.21, 10.28], [-5.29, 6.3, 11.36], [-3.26, 6.8, 11.63], [-3.31, 4.71, 11.89], [-0.22, 8.05, 12.96], [-4.34, 5.92, 13.23], [-2.31, 6.44, 13.49], [-3.33, 4.64, 14.72], [-5.47, 5.14, 14.77], [-4.4, 6.93, 15.04], [-2.31, 6.46, 16.24], [-1.39, 8.29, 16.16], [-4.7, 5.05, 16.66], [1.99, 3.55, 6.67], [1.9, 1.46, 6.91], [-6.05, 9.74, 7.07], [-7.17, 7.93, 8.14], [0.81, 0.63, 8.4], [1.85, 2.43, 8.73], [-6.17, 9.72, 9.78], [4.88, 3.71, 10.02], [-8.26, 8.13, 10.28], [1.76, 2.38, 11.36], [-6.24, 10.72, 11.63], [-6.29, 8.62, 11.89], [-8.36, 8.07, 12.94], [2.68, 2.09, 13.22], [-5.31, 10.41, 13.47], [-6.41, 8.55, 14.47], [1.61, 1.25, 14.75], [2.59, 3.05, 15.09], [-5.43, 10.19, 16.19], [-9.51, 8.02, 16.56], [-7.52, 8.66, 16.57], [-2.07, 3.55, 6.67], [2.98, 5.38, 6.91], [-0.09, 1.91, 7.07], [3.94, 4.02, 8.14], [1.9, 4.55, 8.4], [-2.21, 2.43, 8.73], [-0.21, 1.89, 9.78], [0.81, 3.71, 10.02], [2.85, 4.21, 10.28], [-2.31, 2.38, 11.36], [-0.27, 2.88, 11.63], [-0.33, 0.79, 11.89], [2.75, 4.17, 12.97], [-1.36, 2.06, 13.24], [0.66, 2.6, 13.49], [-0.39, 0.73, 14.56], [2.74, 5.18, 14.81], [-1.41, 3.03, 15.07], [0.59, 2.37, 16.3], [1.49, 4.27, 16.72], [3.64, 4.61, 16.62], [-1.49, 5.88, 29.21], [-1.13, 8.08, 28.9], [-1.49, 5.87, 27.0], [-1.14, 8.08, 26.39], [-0.2, 6.85, 25.32], [-4.99, 5.14, 24.62], [-0.2, 6.86, 22.86], [-5.0, 5.15, 22.13], [0.73, 5.63, 21.15], [-4.08, 3.91, 20.41], [0.71, 5.62, 18.72], [-4.01, 3.83, 18.04], [-4.06, 3.92, 29.21], [-3.71, 6.12, 28.9], [-4.06, 3.92, 27.0], [-3.71, 6.12, 26.39], [-2.78, 4.9, 25.32], [-2.42, 7.1, 24.62], [-2.78, 4.89, 22.85], [-2.41, 7.1, 22.18], [-1.85, 3.67, 21.11], [-1.47, 5.89, 20.43], [-1.85, 3.61, 18.66], [-1.52, 5.81, 18.05], [-3.35, 8.33, 29.21], [-8.14, 6.61, 28.9], [-3.35, 8.32, 27.0], [-8.14, 6.61, 26.39], [-2.07, 9.3, 25.32], [-6.86, 7.59, 24.62], [-2.06, 9.32, 22.87], [-6.85, 7.58, 22.16], [-1.14, 8.09, 21.12], [-5.95, 6.35, 20.4], [-1.21, 8.0, 18.43], [-5.83, 6.33, 18.09], [-5.92, 6.37, 29.21], [-5.57, 8.57, 28.9], [-5.92, 6.36, 27.0], [-5.57, 8.57, 26.39], [-4.64, 7.34, 25.32], [-4.28, 9.55, 24.62], [-4.65, 7.34, 22.86], [-4.29, 9.56, 22.16], [-3.72, 6.13, 21.11], [-3.32, 8.35, 20.5], [-3.66, 6.11, 18.67], [-3.36, 8.31, 18.4], [-5.22, 10.78, 29.21], [0.02, 1.23, 28.9], [-5.21, 10.77, 27.0], [0.02, 1.22, 26.39], [-9.08, 7.83, 25.32], [1.31, 2.2, 24.62], [-9.09, 7.82, 22.86], [1.31, 2.21, 22.18], [-8.15, 6.62, 21.1], [-7.78, 8.82, 20.51], [-8.14, 6.65, 18.49], [-7.77, 8.84, 18.41], [-7.79, 8.82, 29.21], [2.59, 3.19, 28.9], [-7.79, 8.81, 27.0], [2.59, 3.18, 26.39], [-6.5, 9.79, 25.32], [3.88, 4.16, 24.62], [-6.48, 9.8, 22.87], [3.89, 4.15, 22.14], [-5.56, 8.56, 21.11], [-5.22, 10.77, 20.4], [-5.54, 8.59, 18.48], [-5.23, 10.9, 18.02], [2.95, 5.39, 29.21], [-1.84, 3.68, 28.9], [2.95, 5.39, 27.0], [-1.84, 3.67, 26.39], [-0.91, 2.45, 25.32], [-0.56, 4.65, 24.62], [-0.92, 2.44, 22.85], [-0.56, 4.65, 22.16], [0.02, 1.22, 21.12], [0.4, 3.44, 20.43], [0.04, 1.28, 18.65], [0.35, 3.46, 18.01], [0.37, 3.43, 29.21], [0.73, 5.63, 28.9], [0.38, 3.43, 27.0], [0.73, 5.63, 26.39], [1.66, 4.41, 25.32], [-3.13, 2.69, 24.62], [1.67, 4.41, 22.86], [-3.13, 2.7, 22.15], [2.6, 3.17, 21.11], [2.93, 5.36, 20.45], [2.55, 3.16, 18.52], [2.87, 5.43, 18.16]], "largest_force_eV_per_A": 0.05}, "run_times": ["structure search with the learned potential PET-MAD and D3 (201 atoms): 277 s on 16 vCPUs (AMD EPYC).", "r²SCAN+rVV10 relaxation of a slab in our DFT code, 3 runs (96 to 201 atoms): 239 to 1,274 s each on 16 vCPUs (Intel Xeon).", "r²SCAN+rVV10 single point of a slab in our DFT code (201 atoms): 423 s on 60 vCPUs (Intel Xeon).", "r²SCAN+rVV10 single point of a slab in our DFT code, 2 runs (96 to 105 atoms): 124 to 299 s each on 16 vCPUs (AMD EPYC, Intel Xeon)."]}